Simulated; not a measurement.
{"formula": "PdGe2", "space_group": "Pnnm", "property": "orbital make-up of the electronic states", "method": {"name": "r²SCAN, with Löwdin's projections of the states", "program": "our DFT code", "known_error": "In our tests on 61 crystals, our DFT code and VASP agreed within 0.05 eV on a centre and 1 point on a share nine times in ten, but another choice of orbitals often changes a share by 10 to 60% of itself, and typically moves a centre by 0.1 eV, or by 0.3 for an early metal's d and 0.7 for a metal's p."}, "notes": ["Our DFT code projects the states on free atoms' orbitals, made orthogonal by Löwdin's method, and our own script averages over energy, so counts and shares are approximate.", "A shell's centre is the mean energy of the middle 80% of its filled states, over all its element's atoms, and its marks are the means around their 10% and 90% points. Its count includes its share of the bonds, so a formally empty shell has one too.", "Energies are from the Fermi level, and states are counted down to −12 eV, or −17 for Ge 4s and Ge 4p. A shell may have gaps between its marks, so its centre is a mean and needn't be a level. Weight in a distant band can pull a mark far out, and the centre too.", "Densities of states are of both spins, and are converged to about 5%, except beside narrow peaks and in dips. Those at the Fermi level are averaged over about 0.1 eV, so beside a steep edge they take in its tail.", "The rest of the states lies in shells that aren't named, such as most elements' outer s, or in no orbital, as between the atoms. Most metals' empty p shells aren't projected on, so their neighbours' counts and shares take in part of that weight."], "structure": {"cell": {"a": 5.915, "b": 6.146, "c": 2.903}, "sites": [["Pd", "2a", 0, 0, 0], ["Ge", "4g", 0.1705, 0.378, 0]], "relaxed_in": "r²SCAN", "starting_structure": "a calculated one from the Alexandria database"}, "values": {"filled_shells": {"Pd 4d": {"electrons_per_atom": 9.2, "centre_eV": -3.83, "lower_mark_eV": -5.7, "upper_mark_eV": -2.2}, "Ge 4s": {"electrons_per_atom": 1.5, "centre_eV": -8.27, "lower_mark_eV": -11.1, "upper_mark_eV": -2.7}, "Ge 4p": {"electrons_per_atom": 2.5, "centre_eV": -3.32, "lower_mark_eV": -8.2, "upper_mark_eV": -0.6}}, "states_at_the_fermi_level_per_eV_per_atom": 0.34, "mean_states_per_eV_per_atom_in_ranges_from_the_fermi_level": {"−1.5 to 0 eV": 0.45, "−0.3 to 0 eV": 0.37, "0 to 0.3 eV": 0.31, "0 to 1.5 eV": 0.27}, "shares_at_the_fermi_level_percent": {"Ge 4p": 70, "Pd 4d": 17, "Ge 4s": 9, "the rest": 5}, "states_at_the_fermi_level_per_eV_per_atom_of_its_element": {"Pd 4d": 0.17, "Ge 4s": 0.044, "Ge 4p": 0.36}}, "ground_state": {"method": "r²SCAN", "program": "our DFT code", "energy_above_hull_meV_per_atom": 103, "magnetic_order": "none"}, "notes_on_the_results": {"notes": ["Within 1.5 eV of the Fermi level the density of states, per eV and atom and averaged over about 0.1 eV, is highest (0.64) at −0.70 eV. Within 1.5 eV of the Fermi level it is lowest (0.22) at +0.65 eV."]}, "run_times": {"this_property": ["Our DFT code, r²SCAN single point with density of states (6 atoms, 432 k-points, 2,783-point k-mesh for the density of states): 14 s on 16 vCPUs (AMD EPYC)."]}}